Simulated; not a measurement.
{"formula": "NbF5", "space_group": "C2/m", "property": "relaxed structure and ground state", "method": {"name": "rev-vdW-DF2", "program": "VASP 6.6.1", "in_general": "The crystal is relaxed with density functional theory in VASP, a plane-wave PAW code, using rev-vdW-DF2, a nonlocal van der Waals functional, with spin. DFT starts from a learned potential's guess (PET-MAD or PET-OMat) where that lies near the starting structure, and from the starting structure too where the guess goes far. A few collinear magnetic orders are tried wherever a moment survives, and the relaxation keeps the starting symmetry unless such an order lowers it. All this is at 0 K, for perfectly ordered crystals, without zero-point energy, spin–orbit coupling or a Hubbard U. VASP gives the energies, forces and stresses, and our own optimiser moves the atoms and the cell, with the stress corrected for the finite cutoff."}, "structure": {"cell": {"a": 9.616, "b": 14.482, "c": 5.086, "beta": 97.05}, "sites": [["Nb", "4g", 0, 0.203, 0], ["Nb", "4i", 0.2601, 0, 0.7436], ["F", "4i", 0.1311, 0, 0.439], ["F", "4i", 0.3407, 0, 0.0994], ["F", "8j", 0.1092, 0.1848, 0.3263], ["F", "8j", 0.1192, 0.2871, 0.8724], ["F", "8j", 0.1219, 0.0956, 0.8786], ["F", "8j", 0.1321, 0.4038, 0.3547]], "relaxed_in": "rev-vdW-DF2", "starting_structure": "a calculated one from the Materials Project", "before_relaxation": {"space_group": "C2/m", "cell": {"a": 9.51, "b": 14.378, "c": 4.941, "beta": 98.57}, "sites": [["Nb", "4g", 0, 0.2051, 0], ["Nb", "4i", 0.2626, 0, 0.7419], ["F", "4i", 0.1276, 0, 0.4227], ["F", "4i", 0.3468, 0, 0.1153], ["F", "8j", 0.1129, 0.1861, 0.3434], ["F", "8j", 0.122, 0.2904, 0.873], ["F", "8j", 0.1235, 0.0963, 0.8799], ["F", "8j", 0.1273, 0.4021, 0.3538]]}}, "values": {"volume_Å3_per_atom": 14.64, "density_g_per_cm3": 3.55, "formation_energy_eV_per_atom": -3.182, "band_gap_eV": 4.91, "least_direct_gap_eV": 4.94, "magnetic_order": "none"}, "notes_on_the_results": {"notes": ["Relaxed NbF₅: space group C2/m, 24 atoms in the primitive cell, 14.64 Å³ per atom, 3.55 g/cm³", "Neighbours: Nb1 and Nb2 have 6 F at 1.84 to 2.09 Å [NbF₆ octahedron, uneven bonds, angles 83 to 98°]. F1, F2, F3, F4 and F6 have 1 Nb at 1.84 to 1.88 Å. F5 has 2 Nb at 2.09 Å (173° apart).", "The strongest bonds, judged by their lengths, form separate Nb₄F₂₀ groups, and the shortest contact between those is F–F at 2.67 Å.", "Formation energy: −3.182 eV per atom, from bcc Nb (space group Im-3m) and F₂ molecules.", "Magnetism: no moments survive from a start with parallel spins.", "Band gap (rev-vdW-DF2): 4.91 eV, indirect, from Γ to the zone-boundary point k = (0, 1, 0). The least direct gap is 4.94 eV, at a point near k = (0.2, 1, 0.3). Here k is in the reciprocal axes of the conventional cell."]}, "run_times": {"this_calculation": ["VASP, rev-vdW-DF2 single point (24 atoms, 16 k-points, spin-polarised, light settings): 2.5 min on 32 vCPUs (Intel Xeon).", "The learned potential PET-OMat, finite-difference Hessian to precondition DFT's relaxation, 2 runs (24 atoms): 12 to 13 s each on 4 vCPUs (AMD EPYC).", "VASP, rev-vdW-DF2 relaxation, 2 runs (24 atoms): 8.6 min (54 k-points, 3 steps) and 9.2 min (16 k-points, 6 steps) on 32 vCPUs (AMD EPYC).", "VASP, rev-vdW-DF2 single point with band energies (24 atoms, 36 k-points, bands at 159 k-points): 16 min on 32 vCPUs (AMD EPYC).", "Together these used 20 vCPU-hours."]}}